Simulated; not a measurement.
{"property": "XPS core-level shifts at a defect", "host": "zinc-blende GaAs", "formula": "GaAs", "space_group": "F-43m", "defect": "Y on a site of Ga", "symbol": "Y_Ga(0)", "charge": 0, "series": ["Core-level shifts of the host's atoms around a guest on a site of Ga in zinc-blende GaAs"], "method": "Every value is calculated by DFT, and not measured, in the plane-wave PAW program VASP 6.6.1. The cell has 216 sites, on a lattice from r²SCAN in our DFT code, with one mean-value k-point, a cutoff of 410 eV, a finer grid for the density than usual and the PAW files As_GW, Ga_GW and Y_sv. The Ga that gets a hole has Ga_d_GW instead, whose d shell is in the valence, both with the hole and without, but not in the relaxation or the table of atoms. The start is the lowest state of this charge in an earlier search of many sites, shapes and spins, in r²SCAN and HSE06. Its relaxation is in the meta-GGA r²SCAN, as a closed shell. That state's bonds, charges and core levels are used to choose at most three atoms, within 5.5 Å of the defect. On that structure, r²SCAN, the screened hybrid HSE06 and the GGA PBEsol give each one's binding energy as the difference of two total energies (ΔSCF), without and with a whole core hole. Its electron leaves the cell, the valence electrons relax, and the atoms and the other core electrons are held. The hole has no spin, and there is no spin–orbit coupling. Such an energy holds a constant of the PAW file, so only its shift is given, from a reference in the same supercell. Our own code aligns each cell with the perfect one by its far atoms' core levels, and takes out the potential of a charged defect's images, as Kumagai and Oba's point charges (Phys. Rev. B 89, 195205) in the crystal's calculated static permittivity. Bader charges are from critic2, with the smooth valence density summed in the whole density's basins, so they can differ from all-electron ones. The warm-ups start from neutral atoms' density, which in a charged cell draws a harmless warning from VASP's mixer (BRMIX).", "definitions": "A positive shift is to a higher binding energy. It's that between two peaks of one sample, with one Fermi level, in the limit of few defects. A defect that moves the Fermi level also moves all the peaks together, which isn't counted. A charged defect's own potential is counted, with no screening by free carriers or by a nearby defect of the other sign. The initial-state part is from the Kohn–Sham core level in the ground state, and the screening part is the rest, which is negative where the electrons screen the hole better than at the reference. The final state is the one that an SCF with a closed shell reached, and there are no satellites, widths or intensities. Few atoms lie beside a dilute defect, so a shift doesn't show that its peak could be seen. A small v is a vacancy.", "lab_check": "This method missed its lab check, whose mark was a mean miss of 25%. On 36 shifts of a host's atom with one or two known bonds changed, r²SCAN's mean miss was 0.63 eV, or 56% of the measured shifts' mean size (59% in HSE06 and 52% in PBEsol). Of the 34 that were measured at 0.3 eV or more, it gave 33 the right sign and 1 almost no shift, but it gave the smaller shift of Si–H in silicon the wrong sign. All are lines of O, C, Si, Ge or As, so no metal's line was checked, and none was measured at a lone defect in a bulk crystal. They are of the same bond at a surface, at an interface or in a film, where its strain, screening and charge differ. Our shift was too large in 13 of the 14 where our defect was charged (mostly O–H), and too small in 15 of the 22 where it was neutral. On 6 shifts between two forms of a guest, mostly in heavily doped or implanted samples, r²SCAN's mean miss was 2.55 eV (89%), with every sign right. Most of that miss is from two shifts in SiO₂ between forms of opposite charge, which it made about 2.5 times too large.", "known_error": "In our tests in r²SCAN, a cell about twice as large moved 35 shifts at 16 charged defects by a mean 0.02 eV (1.5% of their mean size) and at most 0.08, and 12 shifts at 6 neutral ones by a mean 0.04 eV (6%) and at most 0.15, at a deep defect in silicon. A cutoff of 600 eV with harder PAW files for the light elements moved 20 shifts by a mean 0.01 eV (0.7%). Like atoms' core levels in the perfect cells differ by up to 0.04 eV, and mostly by under 0.01, so a shift of under 0.1 eV means little. Searching 47 defects again, with three times the random moves, found a state that was over 0.1 eV lower at 5 of their 154 stable charges (3%), all in oxides.", "notes": ["Y's own line isn't given, as this defect is the reference for Y's other forms in this crystal.", "With one k-point, atoms that should be alike beside a deep defect in silicon can differ in their places and shifts, and the most shifted of them is the one given. This host's narrow gap probably gives it the same error.", "This PAW file for As freezes the shallow 3d shell that holds the hole, which can put its shifts off, above all beside O or F. "], "lines": [{"line": "As 3d", "atom": "As5", "which": "the As whose bonds the defect changes most, or one of several such, which is on or near a site of its own, 2.7 Å from the nearest part of the defect", "neighbours_in_r²SCAN": "3 Ga at 2.43 Å and 1 Y at 2.72 Å", "Bader_charge_in_r²SCAN_e": -0.96, "against": "the line of As in the perfect crystal", "shift_eV": {"r²SCAN": -0.41, "HSE06": -0.41, "PBEsol": -0.39}, "agreement_between_methods": "The three methods agree on the sign. They span 0.02 eV, or 5% of their mean size.", "parts_in_r²SCAN_eV": {"initial_state": -0.51, "screening": 0.1}, "alignment_and_images_included_in_r²SCAN_eV": 0.01, "reference_sites_in_r²SCAN": [{"neighbours": "4 Ga at 2.45 Å", "Bader_charge_e": -0.67}]}, {"line": "Ga 2p", "atom": "Ga13", "which": "of the Ga at and around the defect, the one with the largest initial-state shift, which is on or near a site of its own, 4.1 Å from the nearest part of the defect", "neighbours_in_r²SCAN": "4 As at 2.43 to 2.46 Å", "Bader_charge_in_r²SCAN_e": 0.67, "against": "the line of Ga in the perfect crystal", "shift_eV": {"r²SCAN": 0.0, "HSE06": 0.0, "PBEsol": 0.0}, "agreement_between_methods": "The three methods agree that it's within 0.1 eV of zero. They span 0.00 eV.", "parts_in_r²SCAN_eV": {"initial_state": 0.01, "screening": -0.01}, "alignment_and_images_included_in_r²SCAN_eV": 0.01, "reference_sites_in_r²SCAN": [{"neighbours": "4 As at 2.45 Å", "Bader_charge_e": 0.67}]}], "structure_in_r²SCAN": {"shape": "One Y lies on a 4-fold site of Ga, with 4 As at 2.71 to 2.72 Å.", "largest_force_eV_per_Å": 0.02, "triplet_above_the_closed_shell_at_this_structure_and_k_point_eV": 1.56, "nearest_and_most_shifted_atoms": {"columns": "atom, x, y and z (Å from the defect's middle), Bader charge (e), and initial-state shift (eV; As 3d and Ga 2p) from its own site in the perfect crystal, or for one of the defect's own atoms from its reference. The initial-state shifts of Ga are rough here, with the d shell frozen, which has moved them by up to 0.6 eV, or more than their size", "rows": ["Y1 0.000 0.000 0.000 +1.77 –", "As2 1.562 1.584 1.554 -0.95 -0.50", "As3 -1.584 -1.558 1.557 -0.95 -0.51", "As4 1.561 -1.556 -1.585 -0.95 -0.50", "As5 -1.567 1.570 -1.573 -0.96 -0.51", "Ga6 -0.019 -2.876 2.875 +0.67 +0.00", "Ga7 2.880 0.021 2.873 +0.67 +0.00", "Ga8 2.880 -2.876 -0.023 +0.67 +0.00", "Ga9 -2.897 0.006 2.876 +0.66 -0.01", "Ga10 0.000 2.901 2.874 +0.66 -0.01", "Ga11 -2.899 -2.876 -0.006 +0.67 -0.01", "Ga12 -0.001 -2.875 -2.901 +0.66 -0.01", "Ga13 2.880 2.900 -0.007 +0.67 -0.01", "Ga14 2.880 0.005 -2.902 +0.67 -0.01", "Ga15 -2.893 2.896 -0.023 +0.67 -0.01", "Ga16 -2.892 0.021 -2.899 +0.67 -0.01", "As17 1.408 -1.406 4.238 -0.67 +0.03", "As18 1.408 -4.239 1.405 -0.67 +0.03", "As19 4.245 -1.405 1.403 -0.67 +0.03", "As20 4.245 1.429 -1.432 -0.67 +0.03"]}, "primitive_cell_Å": ["2.8340 -2.8341 0.0000", "-2.8340 0.0000 -2.8340", "2.8340 2.8341 0.0000"], "supercell_matrix": [[3, 6, 3], [3, 0, 3], [3, 0, -3]], "nearest_image_Å": 17}, "run_times": ["r²SCAN relaxation in VASP, with core levels and a triplet's single point (216 atoms): 662 s on 16 vCPUs (AMD EPYC).", "r²SCAN relaxation of the perfect cell in VASP, with core levels (216 atoms): 655 s on 16 vCPUs (AMD EPYC).", "r²SCAN single point in VASP, and its Bader charges in critic2, 2 runs (216 atoms): 524 to 976 s each on 16 vCPUs (AMD EPYC).", "r²SCAN single points without a core hole and with each, in VASP, from a semilocal warm-up, 4 runs (216 atoms): 730 to 1,442 s each on 16 vCPUs (AMD EPYC, Intel Xeon).", "HSE06 single point without a core hole, in VASP, from a semilocal warm-up, 4 runs (216 atoms): 1,531 to 3,005 s each on 16 vCPUs (AMD EPYC, Intel Xeon).", "HSE06 single point with a core hole, in VASP, from a semilocal warm-up, 4 runs (216 atoms): 1,613 to 2,403 s each on 16 vCPUs (AMD EPYC, Intel Xeon).", "PBEsol single points without a core hole and with each, in VASP, from a semilocal warm-up, 4 runs (216 atoms): 564 to 677 s each on 16 vCPUs (AMD EPYC, Intel Xeon).", "PBEsol single point without a core hole, in VASP, from a semilocal warm-up (216 atoms): 140 s on 16 vCPUs (Intel Xeon)."]}